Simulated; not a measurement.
{"formula": "Ca8Si11", "space_group": "Imm2", "property": "electric field gradients and quadrupole couplings", "method": {"name": "r²SCAN", "program": "dft", "known_error": "In our tests on 74 crystals, 83 quadrupole couplings of various elements lay typically 10% from the measured ones, and within 25% four times in five, though small ones can be far off."}, "notes": ["The gradients are for atoms at rest. Vzz is the tensor's principal value of largest size. A coupling is the size of eQVzz/h, for the isotope's tabulated quadrupole moment Q (Stone, IAEA, INDC(NDS)-0833, 2021). A site's number counts its element's sites in the structure's order."], "caution": "Some of these results are doubtful; see the notes after them.", "values": {"sites": {"Ca1": {"Vzz_1e21_V_per_m2": 0.56, "asymmetry": 0.74, "Vzz_axis": "along c", "isotope": "43Ca", "quadrupole_coupling_size_MHz": 0.556, "highest_NQR_line_MHz": 0.112}, "Ca2": {"Vzz_1e21_V_per_m2": -0.86, "asymmetry": 0.6, "Vzz_axis": "along b", "isotope": "43Ca", "quadrupole_coupling_size_MHz": 0.853, "highest_NQR_line_MHz": 0.176}, "Ca3": {"Vzz_1e21_V_per_m2": 0.2, "asymmetry": 0.91, "Vzz_axis": "along a", "isotope": "43Ca", "quadrupole_coupling_size_MHz": 0.202, "highest_NQR_line_MHz": 0.039}, "Ca4": {"Vzz_1e21_V_per_m2": -1.04, "asymmetry": 0.08, "Vzz_axis": "along b", "isotope": "43Ca", "quadrupole_coupling_size_MHz": 1.03, "highest_NQR_line_MHz": 0.221}, "Ca5": {"Vzz_1e21_V_per_m2": -0.39, "asymmetry": 0.48, "Vzz_axis": "at 47° to its shortest bond (to Si)", "isotope": "43Ca", "quadrupole_coupling_size_MHz": 0.389, "highest_NQR_line_MHz": 0.081}, "Ca6": {"Vzz_1e21_V_per_m2": 0.73, "asymmetry": 0.73, "Vzz_axis": "along a", "isotope": "43Ca", "quadrupole_coupling_size_MHz": 0.718, "highest_NQR_line_MHz": 0.145}, "Si1": {"Vzz_1e21_V_per_m2": -2.49, "asymmetry": 0.42}, "Si2": {"Vzz_1e21_V_per_m2": 0.94, "asymmetry": 0.17}, "Si3": {"Vzz_1e21_V_per_m2": -2.6, "asymmetry": 0.06}, "Si4": {"Vzz_1e21_V_per_m2": -2.67, "asymmetry": 0.89}, "Si5": {"Vzz_1e21_V_per_m2": -3.7, "asymmetry": 0.45}, "Si6": {"Vzz_1e21_V_per_m2": -2.27, "asymmetry": 0.58}, "Si7": {"Vzz_1e21_V_per_m2": 2.73, "asymmetry": 0.74}, "Si8": {"Vzz_1e21_V_per_m2": -1.96, "asymmetry": 0.5}}}, "structure": {"cell": {"a": 4.434, "b": 7.831, "c": 24.488}, "sites": [["Ca", "2a", 0, 0, 0], ["Ca", "2a", 0, 0, 0.2706], ["Ca", "2b", 0, 0.5, 0.0021], ["Ca", "2b", 0, 0.5, 0.2737], ["Ca", "4d", 0, 0.249, 0.1426], ["Ca", "4d", 0, 0.2495, 0.8693], ["Si", "2a", 0, 0, 0.3984], ["Si", "2a", 0, 0, 0.5904], ["Si", "2a", 0, 0, 0.687], ["Si", "2b", 0, 0.5, 0.4024], ["Si", "2b", 0, 0.5, 0.6819], ["Si", "4d", 0, 0.2455, 0.4569], ["Si", "4d", 0, 0.2524, 0.7423], ["Si", "4d", 0, 0.277, 0.5533]], "relaxed_in": "r²SCAN", "starting_structure": "a guess, made by putting other elements into another crystal's structure, and relaxing or resizing it with learned potentials"}, "ground_state": {"method": "r²SCAN", "program": "dft", "energy_above_hull_meV_per_atom": 33, "magnetic_order": "none"}, "notes_on_the_results": {"notes": ["At Si1, Si2, Si3, Si4, Si5, Si6, Si7 and Si8, a coarser mesh of k-points may change the gradient by up to a quarter, or by 0.04 × 10²¹ V/m² where it is small.", "Where the asymmetry is near 1, Vzz's sign and axis say little."]}, "run_times": {"this_property": ["r²SCAN single point with electric field gradients, 2 runs (19 atoms): 17 s (240 k-points) and 24 s (480 k-points) on 16 vCPUs (AMD EPYC)."]}}